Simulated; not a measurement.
{"formula": "NiFe(PO4)2", "space_group": "R3", "property": "band gap", "method": {"name": "HSE06, without phonons or spin–orbit coupling", "program": "dft", "known_error": "In our tests on 44 magnetic insulators of 3d metals, HSE06 missed the measured gap, mostly an edge of absorption, by 0.7 eV on average, and was usually too wide."}, "notes": ["Whether the gap is direct is judged in the zone of the magnetic cell, which is twice as large as the crystal's primitive cell and folds its bands.", "HSE06 can hold up moments and open a false gap in a compound that is really a metal, as many with one d electron or a mixed valence are.", "The remaining notes are on the crystal's structure and ground state.", "r²SCAN+U can choose the wrong magnetic order, or give one to a crystal that really has none."], "values": {"band_gap_eV": 1.22, "gap_type": "direct", "least_direct_gap_eV": 1.22, "sizes_of_the_largest_moments_within_atomic_spheres_μB": {"Fe": 4.04, "Ni": 1.77, "O": 0.36}}, "structure": {"cell": {"a": 8.505, "c": 20.377}, "sites": [["Ni", "3a", 0, 0, 0], ["Ni", "3a", 0, 0, 0.1393], ["Ni", "3a", 0, 0, 0.499], ["Fe", "3a", 0, 0, 0.3576], ["Fe", "3a", 0, 0, 0.6413], ["Fe", "3a", 0, 0, 0.8559], ["P", "9b", 0.0028, 0.702, 0.7476], ["P", "9b", 0.0365, 0.368, 0.9168], ["O", "9b", -0.007, 0.1702, 0.9248], ["O", "9b", 0.0021, 0.1966, 0.3104], ["O", "9b", 0.0404, 0.8459, 0.4278], ["O", "9b", 0.0425, 0.8258, 0.8089], ["O", "9b", 0.1378, 0.6682, 0.354], ["O", "9b", 0.1577, 0.4489, 0.8549], ["O", "9b", 0.1534, 0.6551, 0.7387], ["O", "9b", 0.1783, 0.473, 0.2373]], "relaxed_in": "r²SCAN+U (U = 2.4 eV on Ni and 2.5 eV on Fe)", "starting_structure": "a calculated one from the Alexandria database"}, "ground_state": {"method": "r²SCAN+U", "program": "dft", "energy_above_hull_meV_per_atom": 93, "band_gap_eV": 0.3, "magnetic_order": "antiferromagnetic"}, "run_times": {"this_property": ["HSE06 single point with band energies, 2 runs (72 atoms, 4 k-points, spin-polarised): 98 s (bands at 2 k-points) and 2.5 min (bands at 3 k-points) on 32 vCPUs (AMD EPYC)."]}}